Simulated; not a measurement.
{"formula": "LaNi2GeP", "space_group": "I4mm", "property": "Bader charges", "method": {"name": "r²SCAN, with Bader's analysis of the density", "program": "our DFT code", "known_error": "In our tests on over 100 crystals, our DFT code's and VASP's mean charges of an element differed by 0.01 e in the median, and by about 0.3 e at most, in perchlorates, where our DFT code's match a calculation with all the electrons."}, "notes": ["A Bader charge is not an oxidation state: in a salt it's usually smaller, and in an alloy it also counts how the atoms share the space.", "Our own script averages the atoms' charges, and gives any maximum of the density on a bond between two like atoms of a non-metal or metalloid to those atoms.", "Electrons between the atoms, as in an electride, count as an atom's unless the density has a maximum there."], "structure": {"cell": {"a": 4.075, "c": 9.839}, "sites": [["La", "2a", 0, 0, 0], ["Ni", "4b", 0, 0.5, 0.2416], ["Ge", "2a", 0, 0, 0.3652], ["P", "2a", 0, 0, 0.636]], "relaxed_in": "r²SCAN", "starting_structure": "a calculated one from the Materials Project"}, "values": {"mean_charges_e": {"La": 1.53, "Ni": -0.15, "Ge": -0.37, "P": -0.87}, "mean_basin_volumes_Å3": {"La": 20.2, "Ni": 12.9, "Ge": 17.7, "P": 18.1}}, "ground_state": {"method": "r²SCAN", "program": "our DFT code", "energy_above_hull_meV_per_atom": 30, "magnetic_order": "none"}, "notes_on_the_results": {"notes": ["The remaining notes are on the crystal's structure and ground state.", "The crystal lies 30 meV per atom above another structure of this formula, one from OQMD in space group P4/nmm."]}, "run_times": {"this_property": ["Our DFT code, r²SCAN single point with Bader charges (5 atoms, 1,125 k-points): 22 s on 4 vCPUs (AMD EPYC)."]}}